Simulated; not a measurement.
{"step": "a step that breaks Al5–O89, Al20–H237, Al25–H237, Al36–O81, Al44–H236 and Al49–O188 and forms Al19–O188, Al29–O92, Al35–O59 and Al36–H237, which the search gave in place of the O vacancy + H₂ → 2 H on its cations", "site": "a vacancy of O", "place": "5.2 Å into the amorphous Al₂O₃ from interface 1, amorphous Al₂O₃ under amorphous SiO₂", "stack": "amorphous Al₂O₃ on amorphous SiO₂", "model": "The clean cell has 235 atoms and is 11.0 × 11.0 Å in the plane. It repeats 11 Å of amorphous Al₂O₃ and 13 Å of amorphous SiO₂, with no vacuum. The periodic stack has 11 Å of amorphous Al₂O₃ and 13 Å of amorphous SiO₂, with two abrupt interfaces and no hydrogen. Both glasses were melted and quenched together, with walls to keep their cations from mixing, on the learned potential NEP89, and then annealed on the learned potential PET-MAD, while a restraint kept the layers from polarising along the normal. This one was chosen from 8 that r²SCAN relaxed, by their energies, gaps, built-in fields and odd coordinations. r²SCAN aged it by keeping whichever of 140 local disturbances lowered it, and relaxed its atoms and its period at a fixed area. It is one model of many possible local structures.", "method": "Plane-wave PAW DFT in our DFT code, with waves that fade out about a cutoff of 510 eV and end at 561, the one k-point (¼, ¼, ¼) and 0.01 eV of Gaussian smearing. A model of springs sketched routes for this step, with its possible partners and the sides from which they meet. PET-MAD and another learned potential followed those, and proposed 3 routes. The meta-GGA r²SCAN took a single point at each one's top, and relaxed the ends of each, with all atoms free in a fixed lattice. It ran a climbing-image nudged elastic band of five inner images on 1 of them. The screened hybrid HSE06 then relaxed that route's ends and band again. The values in the double range-separated hybrid HISS are single points on HSE06's structures. The values in r²SCAN+rVV10 and the GGA RPBE are single points on r²SCAN's structures. The periodic images of each stage's fitted dipole are removed by this study's own model of layered dielectrics. Every functional's start, top and end were solved with a search for lower electronic states. This is one step at one site of one model, and another mechanism can be lower. The energies have no vibrations, tunnelling or temperature.", "known_errors": "Against 10 measured activation energies of H₂'s reaction with dangling bonds and of the H's loss, with zero-point terms, HSE06 was 0.35 eV off on average (16% of their size). That missed our marks, but beat predicting no change between like cases. The others' mean misses were: HISS 0.36 eV (17%), r²SCAN 0.39 eV (18%). At the Si and Ge of a channel, its barriers counted from H₂ in the gas were on average 0.33 eV too low (21%), and its energies to free an H atom 0.48 eV too high (18%). Some of the measured barriers count from H₂ dissolved in the oxide, which could move that first error by 0.1 eV (6%) either way. Those are all in Si, SiGe, SiC or SiO₂, and no other material's, passivant's or step's energy was checked. In 162 cases drawn at random, a wider search from another seed found a top over 0.1 eV lower in r²SCAN for 11, by up to 1.05 eV (65% of its barrier). In 124 cases, VASP's r²SCAN barrier on the same structures differed by 0.01 eV on average (0.9%). A site alone was relaxed once from the clean stack's structure, with no search for lower forms. ", "notes": ["The path was begun for the named step, so a more direct one between these ends can be much lower.", "In HSE06 and r²SCAN the step between the relaxed ends differs from its name, as H236–H237 is parted at both ends.", "In r²SCAN the path from the end has to climb at least 0.64 eV out of a well past the top, which is more than its barrier. So no rate is given that way.", "In r²SCAN the path passes a well of at least 0.64 eV, so it is more than one step, and only one of its tops was climbed.", "In r²SCAN another route's end, with the products placed otherwise, lies 0.65 eV under this one's, so the barrier from there is that much higher.", "The two paths differ in whether Al36–O81, Al49–O188, Al19–O188, Al29–O92, Al35–O59 and Al13–H237 change, so some of the functionals' spread may come from that.", "HSE06's end relaxed to another structure than r²SCAN's, with an atom over 0.7 Å away, so their reaction energies and the barriers from there can't be compared."], "conventions": "The reaction energy is the end's less the start's. Each is this route's own local minimum, with the reactants or the products side by side, and their lowest form can lie well under it. Atoms keep their numbers in the clean stack, but for added ones and the site's own H, which follow those, and z runs across the layers. Each near atom is given in one periodic image, so a bond may cross the cell's edge. An IAO charge is an atom's charge in our DFT code's intrinsic atomic orbitals.", "bonds_in_HSE06": {"broken": ["Al5–O89", "Al20–H237", "Al25–H237", "Al36–O81", "Al44–H236", "Al49–O188"], "formed": ["Al19–O188", "Al29–O92", "Al35–O59", "Al36–H237"]}, "barrier_eV": {"HSE06": 0.58, "HISS": 0.55}, "reverse_barrier_eV": {"HSE06": 0.37, "HISS": 0.39}, "reaction_energy_eV": {"HSE06": 0.21, "HISS": 0.16}, "agreement_of_the_functionals": "The hybrids' path and the others' join different structures, so their values can't be compared.", "paths": {"HSE06": {"distance_along_it_angstrom": [0.0, 1.0, 2.27, 3.19, 4.18, 5.68, 6.93], "uncorrected_energy_eV": [0.0, 0.03, 0.03, 0.21, 0.58, 0.32, 0.22], "lengths_angstrom": {"Al5–O89": [2.2, 2.18, 2.21, 2.57, 2.76, 3.08, 3.08], "Al19–O188": [2.89, 2.7, 1.98, 1.91, 1.86, 1.83, 1.81], "Al20–H236": [3.12, 3.34, 3.69, 3.72, 3.72, 3.64, 3.57], "Al20–H237": [1.78, 2.41, 2.8, 2.92, 2.93, 2.96, 2.96], "Al25–H236": [2.69, 2.83, 2.81, 2.76, 2.72, 2.3, 1.98], "Al25–H237": [1.67, 1.7, 1.7, 1.78, 2.47, 3.51, 3.56], "Al29–O92": [2.78, 2.68, 2.32, 2.19, 2.13, 2.07, 2.11], "Al35–O59": [2.64, 2.68, 2.66, 2.74, 2.73, 2.72, 2.16], "Al36–O81": [1.84, 1.89, 1.95, 2.21, 2.79, 3.08, 3.12], "Al36–H237": [2.35, 1.83, 1.74, 1.7, 1.59, 1.54, 1.55], "Al44–H236": [1.78, 1.72, 1.72, 1.72, 1.74, 2.16, 2.67], "Al49–O188": [2.0, 2.05, 2.5, 2.59, 2.62, 2.63, 2.6], "H236–H237": [2.03, 1.92, 1.89, 1.88, 2.01, 2.65, 2.55]}}}, "rates": {"about": "Estimates as (kT/h) exp(−barrier/kT), with any zero-point term above, and with no entropy or tunnelling. They are for atoms that already lie as at that end, so the supply of a reactant isn't in them. A barrier under 0.15 eV has none, nor has a path with no top between its ends, or an end that is held or that lies over a dip. The isotope ratio is from the harmonic partition functions of the modes above. An error of 0.1 eV is a factor of 18 at 125 °C, and of 6 at 400 °C.", "forward at 125 °C": {"log10_per_second": {"HSE06": 6.3, "HISS": 6.7}, "rate_over_that_with_D_for_every_moving_H": 1.4}, "forward at 400 °C": {"log10_per_second": {"HSE06": 9.2, "HISS": 9.4}, "rate_over_that_with_D_for_every_moving_H": 1.1}, "reverse at 125 °C": {"log10_per_second": {"HSE06": 8.3, "HISS": 8.0}, "rate_over_that_with_D_for_every_moving_H": 0.9}, "reverse at 400 °C": {"log10_per_second": {"HSE06": 10.4, "HISS": 10.2}, "rate_over_that_with_D_for_every_moving_H": 1.0}}, "electrons_in_HSE06": {"gap of amorphous Al₂O₃, eV": 5.44, "start": {"iao_charges": {"H236": -0.29, "H237": -0.28, "Al25": 1.25, "Al36": 1.36, "Al30": 1.27, "Al20": 1.28}, "localised orbitals over the valence edge of amorphous Al₂O₃": [{"eV": 0.15, "spin": "both", "filling": 1.0, "largest_shares": {"H236": 0.31, "H237": 0.2, "O191": 0.05}}]}, "top": {"iao_charges": {"H236": -0.29, "H237": -0.24, "Al25": 1.38, "Al36": 1.19, "Al30": 1.27, "Al20": 1.33}, "localised orbitals over the valence edge of amorphous Al₂O₃": [{"eV": 0.59, "spin": "both", "filling": 1.0, "largest_shares": {"H237": 0.3, "H236": 0.2, "O81": 0.12, "Al36": 0.05}}, {"eV": 6.79, "spin": "both", "filling": 0.0, "largest_shares": {"Al36": 0.07, "Al25": 0.07, "H237": 0.06, "O95": 0.03}}]}, "end": {"iao_charges": {"H236": -0.28, "H237": -0.24, "Al25": 1.3, "Al36": 1.15, "Al30": 1.24, "Al20": 1.33}, "localised orbitals over the valence edge of amorphous Al₂O₃": [{"eV": 0.39, "spin": "both", "filling": 1.0, "largest_shares": {"H237": 0.36, "O81": 0.23, "O96": 0.09, "Al36": 0.06}}]}}, "ends_in_HSE06": {"start": [{"atom": "H236", "bonds_angstrom": {"Al30": 1.753, "Al44": 1.777}, "bond_angles_degrees": [139.4]}, {"atom": "H237", "bonds_angstrom": {"Al25": 1.674, "Al20": 1.778}, "bond_angles_degrees": [149.0]}, {"atom": "Al25", "bonds_angstrom": {"H237": 1.674, "O230": 1.744, "O97": 1.777, "O167": 1.864, "O191": 1.94}}, {"atom": "Al36", "bonds_angstrom": {"O191": 1.766, "O73": 1.815, "O72": 1.816, "O81": 1.836}, "bond_angles_degrees": [81.1, 98.9, 100.7, 114.2, 119.2, 144.3]}, {"atom": "Al30", "bonds_angstrom": {"O177": 1.745, "H236": 1.753, "O60": 1.78, "O96": 1.826, "O194": 1.923}}, {"atom": "Al20", "bonds_angstrom": {"H237": 1.778, "O188": 1.79, "O70": 1.804, "O81": 1.85, "O95": 1.88}}], "end": [{"atom": "H236", "bonds_angstrom": {"Al30": 1.838}}, {"atom": "H237", "bonds_angstrom": {"Al36": 1.546}}, {"atom": "Al25", "bonds_angstrom": {"O230": 1.716, "O97": 1.812, "O191": 1.824, "O167": 1.831}, "bond_angles_degrees": [82.6, 95.3, 98.7, 104.7, 115.3, 145.4]}, {"atom": "Al36", "bonds_angstrom": {"H237": 1.546, "O72": 1.767, "O191": 1.79, "O73": 1.806}, "bond_angles_degrees": [82.6, 107.9, 108.2, 111.7, 117.9, 127.0]}, {"atom": "Al30", "bonds_angstrom": {"O177": 1.762, "O60": 1.797, "O96": 1.826, "H236": 1.838, "O194": 1.882}}, {"atom": "Al20", "bonds_angstrom": {"O81": 1.672, "O188": 1.761, "O70": 1.791, "O95": 1.817}, "bond_angles_degrees": [88.5, 100.4, 104.7, 115.5, 115.9, 126.2]}]}, "near_atoms_in_HSE06_angstrom": {"start": {"H237": [0.71, 0.62, -0.86], "Al36": [-1.5, -0.17, -0.7], "H236": [1.82, -0.56, 0.36], "O96": [-0.15, -0.38, 2.08], "O191": [-0.91, -0.12, -2.37], "Al30": [1.01, -1.65, 1.47], "Al25": [1.01, -0.33, -2.2], "O81": [-1.18, 1.58, -0.24], "O72": [-1.15, -1.9, -0.28], "Al20": [0.55, 2.24, -0.14], "O230": [0.88, -2.07, -2.04], "Al38": [-0.11, 1.26, 2.71], "O70": [0.92, 2.16, 1.62], "O73": [-3.19, -0.73, -0.38], "O167": [2.82, 0.0, -1.89], "O95": [2.27, 2.43, -0.86], "Al18": [-0.02, -3.1, -0.91], "O177": [1.26, -2.98, 0.36], "Al44": [3.45, -0.25, -0.27], "O75": [-3.54, 1.45, 0.91], "Al13": [-1.17, -1.45, 3.05], "Al26": [-2.66, 2.56, -0.08], "O194": [-0.19, -2.78, 2.46], "O98": [-1.74, 1.84, 2.91], "O60": [2.57, -1.74, 2.32], "O56": [3.59, 1.02, 1.16], "Al45": [-2.91, -2.54, -0.6], "O97": [1.39, 0.1, -3.88], "O223": [3.95, -1.97, -0.17], "O180": [0.62, 3.85, -2.44], "O188": [0.51, 4.0, 0.15], "Al14": [3.28, 0.57, -3.52], "O89": [-3.44, 0.01, -3.64], "Al29": [1.26, -3.3, -3.25], "Al49": [1.48, 3.89, 1.89], "O92": [1.96, -4.97, -1.14], "Al19": [1.95, -4.54, 0.59], "O59": [4.77, -4.52, -1.85], "Al5": [-5.02, 1.2, -4.6], "Al35": [-4.99, -5.41, -4.0]}, "top, those over 0.1 Å from the start": {"H237": [0.0, 0.0, 0.0], "Al36": [-1.37, -0.45, -0.66], "O96": [0.06, -0.32, 2.28], "O191": [-0.76, 0.0, -2.27], "O81": [-0.9, 2.29, -0.51], "O72": [-1.21, -2.19, -0.39], "Al20": [0.62, 2.87, -0.02], "Al38": [0.03, 1.37, 2.76], "O70": [0.88, 2.57, 1.73], "O73": [-3.13, -0.83, -0.4], "O167": [2.73, 0.06, -1.83], "O95": [2.18, 2.38, -0.82], "Al18": [0.09, -3.21, -0.9], "O177": [1.24, -3.09, 0.47], "O75": [-3.19, 1.35, 0.85], "Al13": [-1.05, -1.37, 3.16], "Al26": [-2.53, 2.67, -0.13], "O98": [-1.62, 1.86, 2.97], "Al45": [-2.93, -2.66, -0.64], "O188": [1.19, 4.54, -0.1], "Al14": [3.19, 0.63, -3.48], "O89": [-3.32, -0.08, -3.45], "Al49": [1.8, 3.99, 2.38], "O92": [1.78, -4.51, -1.49], "Al19": [1.78, -4.8, 0.51], "Al5": [-5.27, 1.42, -4.71], "Al35": [-5.02, -5.54, -4.09]}, "end, those over 0.1 Å from the start": {"H237": [-1.03, 0.52, 0.67], "Al36": [-1.46, -0.43, -0.47], "H236": [1.13, -0.65, -0.01], "O96": [0.1, -0.42, 2.36], "O191": [-0.61, 0.08, -1.97], "Al30": [0.88, -1.78, 1.43], "Al25": [1.13, -0.48, -1.98], "O81": [-0.94, 2.64, -0.59], "O72": [-1.19, -2.16, -0.26], "Al20": [0.62, 2.88, -0.03], "O230": [0.86, -2.17, -2.03], "O70": [0.88, 2.51, 1.71], "O73": [-3.19, -0.92, -0.32], "O167": [2.87, 0.04, -1.78], "O95": [2.15, 2.35, -0.84], "Al18": [0.0, -3.24, -0.91], "O177": [1.19, -3.2, 0.44], "Al44": [3.76, -0.29, -0.32], "O75": [-3.31, 1.42, 0.84], "Al13": [-1.09, -1.43, 3.16], "Al26": [-2.58, 2.72, -0.11], "O60": [2.52, -1.75, 2.17], "O56": [3.59, 0.9, 1.1], "Al45": [-2.97, -2.69, -0.6], "O97": [1.44, -0.01, -3.7], "O223": [3.91, -2.04, -0.27], "O180": [0.65, 3.89, -2.56], "O188": [1.21, 4.54, -0.09], "O89": [-3.12, -0.16, -3.21], "Al29": [1.32, -3.42, -3.17], "Al49": [1.79, 3.93, 2.37], "O92": [1.89, -4.61, -1.52], "Al19": [1.79, -4.86, 0.53], "O59": [4.94, -4.63, -2.13], "Al5": [-5.25, 1.44, -4.75], "Al35": [-5.06, -5.37, -3.89]}}, "run_times": ["r²SCAN relaxation in our DFT code (235 atoms): 40 s on 16 vCPUs (AMD EPYC).", "r²SCAN single point with a search for lower states in our DFT code, 5 runs (234 to 236 atoms): 67 to 168 s each on 16 vCPUs (AMD EPYC, AMD EPYC 9755).", "sketches of the reaction's routes from a model of springs: 5 s on 2 vCPUs (AMD EPYC).", "searches for saddles and their ends with a learned potential, and not DFT (236 atoms): 64 s on one shared H100.", "search of the reaction's routes with the learned potential PET-MAD (236 atoms): 1,202 s on 16 vCPUs (AMD EPYC).", "r²SCAN single point in our DFT code, 3 runs (236 atoms): 33 to 59 s each on 16 vCPUs (AMD EPYC, AMD EPYC 9755).", "r²SCAN relaxation of a reaction's end in our DFT code, 7 runs (234 to 236 atoms): 96 to 823 s each on 16 vCPUs (AMD EPYC, AMD EPYC 9755, Intel Xeon).", "r²SCAN elastic band in our DFT code (236 atoms): 2,116 s on 16 vCPUs (Intel Xeon).", "HSE06 relaxation in our DFT code (235 atoms): 16 s on one H200.", "HSE06 single point with a search for lower states in our DFT code (235 atoms): 25 s on one H200.", "HSE06 relaxation of a reaction's end in our DFT code, 3 runs (234 to 236 atoms): 166 to 478 s each on 16 vCPUs (AMD EPYC, Intel Xeon).", "HSE06 elastic band in our DFT code (236 atoms): 4,099 s on 16 vCPUs (Intel Xeon 6975P-C).", "HSE06 single point with a search for lower states in our DFT code, 4 runs (234 to 236 atoms): 536 to 1,137 s each on 16 vCPUs (AMD EPYC, Intel Xeon).", "HISS single point with a search for lower states in our DFT code, 4 runs (234 to 236 atoms): 692 to 2,386 s each on 16 vCPUs (AMD EPYC, Intel Xeon, Intel Xeon 6975P-C).", "HISS single point with a search for lower states in our DFT code (235 atoms): 36 s on one H200.", "RPBE single point with a search for lower states in our DFT code, 5 runs (234 to 236 atoms): 73 to 110 s each on 16 vCPUs (AMD EPYC, Intel Xeon).", "r²SCAN+rVV10 single point with a search for lower states in our DFT code, 5 runs (234 to 236 atoms): 92 to 138 s each on 16 vCPUs (AMD EPYC, Intel Xeon).", "r²SCAN displacements of hydrogen in our DFT code, 3 runs (236 atoms): 233 to 291 s each on 16 vCPUs (AMD EPYC, Intel Xeon)."]}